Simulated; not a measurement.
{"formula": "Nb4NiC2", "space_group": "Cmcm", "property": "relaxed structure and formation energy", "method": {"name": "r²SCAN", "program": "dft", "known_error": "On alloys and other crystals with few anions or none in our tests, it missed measured formation enthalpies by 0.05 eV per atom and volumes by 1.5% on average. Its competing phases and elements may have used any of our builds. Put on one zero, their energies agreed within 0.13 meV per atom in nine of ten, but about one magnetic run in fifty ended in another state."}, "notes": ["A learned potential took the relaxation's first steps, and DFT finished it. No distortion of lower symmetry was looked for, except any that an order of spins or orbitals brings, so the crystal may be unstable against one.", "The hull is built from a list of measured and predicted phases of these elements, in the same method. Most of those were relaxed by a learned potential and then loosely by DFT, which in a few left the potential's cell as it was.", "In our tests the cohesive energies of 22 transition metals missed by 0.4 eV per atom on average, and a compound carries its elements' errors in proportion.", "The states at the Fermi level are averaged over about 0.1 eV.", "A label such as Nb1 counts that element's sites, in the structure's order.", "The formation energy is relative to bcc Nb, ferromagnetic fcc Ni and graphite.", "Our list of phases has no other structure of this formula, so none was compared."], "structure": {"cell": {"a": 3.214, "b": 10.491, "c": 11.159}, "sites": [["Nb", "4a", 0, 0, 0], ["Nb", "4c", 0, 0.4285, 0.25], ["Nb", "8f", 0, 0.2659, 0.609], ["Ni", "4c", 0, 0.1104, 0.25], ["C", "8f", 0, 0.3648, 0.0633]], "relaxed_in": "r²SCAN", "before_relaxation": {"source": "a calculated one from the Alexandria database", "space_group": "Cmcm", "cell": {"a": 3.232, "b": 10.557, "c": 11.229}, "sites": [["Nb", "4a", 0, 0, 0], ["Nb", "4c", 0, 0.4273, 0.25], ["Nb", "8f", 0, 0.2655, 0.6086], ["Ni", "4c", 0, 0.1104, 0.25], ["C", "8f", 0, 0.3651, 0.0631]]}}, "values": {"formation_energy_eV_per_atom": -0.525, "energy_above_hull_meV_per_atom": 21, "cohesive_energy_eV_per_atom": 7.04, "band_gap_eV": 0.0, "states_at_fermi_level_per_eV_per_atom": 0.59, "unenhanced_sommerfeld_coefficient_mJ_per_K2_per_mol_of_atoms": 1.39, "density_g_per_cm3": 8.02, "volume_Å3_per_atom": 13.44, "magnetic_order": "none", "dimensions_of_bonding": 3, "is_polar": false, "nearest_neighbours_Å": {"Nb–C": 2.17, "Nb–Ni": 2.5}, "neighbours": {"Nb1": "4 C at 2.26 Å, 2 Ni at 3.02 Å and 12 Nb at 3.04 to 3.31 Å", "Nb2": "2 C at 2.19 Å (144° apart), 2 Ni at 2.50 Å and 10 Nb (4 at 3.04, 2 at 3.21 and 4 at 3.31 Å)", "Nb3": "3 C (2 at 2.17 and 1 at 2.18 Å), 2 Ni at 2.60 Å and 10 Nb at 2.94 to 3.21 Å", "Ni": "8 Nb (2 at 2.50, 4 at 2.60 and 2 at 3.02 Å)", "C": "6 Nb at 2.17 to 2.26 Å [CNb₆ octahedron, angles 85 to 96°]"}, "shortest_distances_of_other_pairs_Å": {"Ni–Ni": 3.21}, "lowest_mixture_of_other_formulas": [{"formula": "Nb2C", "space_group": "Pnma", "share_of_atoms": 0.679, "formation_energy_eV_per_atom": -0.591, "structure_is_from": "the Materials Project"}, {"formula": "NbNi3", "space_group": "Pmmn", "share_of_atoms": 0.191, "formation_energy_eV_per_atom": -0.281, "structure_is_from": "the Materials Project"}, {"formula": "Nb6C5", "space_group": "C2/m", "share_of_atoms": 0.131, "formation_energy_eV_per_atom": -0.699, "structure_is_from": "the Materials Project"}], "energy_above_that_mixture_meV_per_atom": 21}, "notes_on_the_results": {"notes": ["Through its 4 C, Nb1 shares edges with 4 Nb, and corners with 12 Nb (Nb–C–Nb 91 to 175°). Through its 2 C, Nb2 shares corners with 10 Nb (Nb–C–Nb 88 to 169°). Through its 3 C, Nb3 shares edges with 3 Nb, and corners with 9 Nb (Nb–C–Nb 88 to 175°). That count leaves out Ni.", "No lower state came from starting with parallel or opposed spins."]}, "run_times": {"relaxation_and_ground_state": ["The learned potential PET-OMat, first guess at the structure, which DFT may not use (14 atoms): 12 s on 4 vCPUs (AMD EPYC).", "r²SCAN single point, 2 runs (14 atoms): 13 s (192 k-points, light settings) and 20 s (48 k-points, spin-polarised) on 4 vCPUs (AMD EPYC).", "r²SCAN single point, 9 runs: from 9 s (14 atoms, 450 k-points) to 37 s (28 atoms, 96 k-points, spin-polarised, light settings) on 16 vCPUs (AMD EPYC), summing to 2.8 min.", "r²SCAN relaxation (14 atoms, 192 k-points, 5 steps): 14 s on 16 vCPUs (AMD EPYC).", "r²SCAN single point with band energies (14 atoms, 240 k-points, bands at 223 k-points): 15 s on 16 vCPUs (AMD EPYC).", "Together these used 56 vCPU-minutes."]}}